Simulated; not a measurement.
{"formula": "Mn5Si", "space_group": "P4/mmm", "property": "magnetocrystalline anisotropy and orbital moments", "method": {"name": "r²SCAN with spin–orbit coupling, in the projected form, by second variation, summed by tetrahedra", "program": "dft", "known_error": "On 20 ferromagnetic metals in our tests, given their measured structures and orders, it had the measured easy direction for 16 and the anisotropy constant within a factor of two for 10, but another order can reverse its sign. r²SCAN has no unique form for spins that can tilt. On 60 random magnets with small cells, in the DFT code but with smearing, older PAW data and coarser k-meshes, the spin–orbit part in its multicollinear form, which we trust less, differed from the projected form's by a median of 21%, and had the other sign for 6. In the projected form, second variation came within 10% of self-consistent runs for 56 of the 58 of those that had both."}, "notes": ["These values belong to the calculated collinear order, which may well not be the real one, and another order would have others.", "The anisotropy is for 0 K, and includes the dipolar energy. We haven't tested the orbital moments against measurements.", "The remaining notes are on the crystal's structure and ground state.", "r²SCAN can give a metal moments that are too large, or that the real one lacks, and can choose the wrong order.", "r²SCAN's large moments on Mn made several metals' volumes over 5% too large in our tests."], "caution": "The crystal's structure or ground state is in some doubt; see the notes after the results.", "values": {"anisotropy_constant_MJ_per_m3": -0.45, "anisotropy_energy_meV_per_magnetic_atom": -0.044, "easy_plane_at_right_angles_to": "c", "direction_is_clear_of_the_k_point_error": true, "orbital_moments_μB": {"spins along c": {"Mn1": 0.007, "Mn2": 0.015, "Mn3": 0.006}, "spins along a": {"Mn1": 0.007, "Mn2": 0.017, "Mn3": 0.008}}}, "structure": {"cell": {"a": 2.691, "c": 10.801}, "sites": [["Mn", "1a", 0, 0, 0], ["Mn", "2g", 0, 0, 0.3541], ["Mn", "2h", 0.5, 0.5, 0.1806], ["Si", "1d", 0.5, 0.5, 0.5]], "relaxed_in": "r²SCAN", "starting_structure": "a calculated one from the Alexandria database"}, "ground_state": {"method": "r²SCAN", "program": "dft", "energy_above_hull_meV_per_atom": 106, "magnetic_order": "antiferromagnetic", "kind_of_order_is_decided_in_this_method": false}, "notes_on_the_results": {"notes": ["In the calculated order, spins are opposed in all of the Mn2–Mn3 pairs at 2.67 Å and in none of the Mn1–Mn1 pairs at 2.69 Å. An element's sites are numbered as they come in the structure. The real crystal's pattern can be another.", "Spin–orbit coupling is added to the collinear state by second variation. In r²SCAN the spin moments within atomic spheres are Mn1 ±3.71, Mn2 ±2.51, Mn3 ±3.69 μB.", "The spins lie in the plane at right angles to c. Along c they cost 0.044 meV per magnetic atom more, so K = −0.45 MJ/m³, to within about 0.01 from the k-points and how they are summed.", "In meV per magnetic atom, the energy along a less that along c is made of +0.108 from spin–orbit coupling in second variation with smearing, +0.000 from removing the smearing and −0.152 from the dipolar fields between the atoms (without a sample's shape). Half the change in each element's spin–orbit energy is Mn +0.106, Si +0.001. That splits what two elements cause together equally between them, and would add up to the first part if second order were exact.", "Orbital moments are means over a site's atoms, projected on orthogonalised (Löwdin) atomic orbitals, in second variation, and positive where parallel to the atom's spin.", "The dipolar part is summed over the spin density of the run without spin–orbit coupling. It leaves out each atom's field on itself, taking an atom to be all the points that lie nearest to it. With touching spheres as the atoms, it would be −0.150 meV per magnetic atom, in place of −0.152.", "In its projected form, r²SCAN sees the spin density only along the direction that is being tested, so a tilt of the spins away from that direction has no exchange field.", "The finest k-mesh has 1,936 points. The directions' energies are summed on it by tetrahedra, which have no smearing but converge more slowly with the k-mesh. The density, the spin and orbital moments and the elements' shares have a Gaussian smearing of 0.1 eV. The PAW data and the cutoff, of 528 eV, are the defaults of the DFT code.", "The remaining notes are on the crystal's structure and ground state.", "Another structure of this formula, one from Alexandria in space group Amm2, lies 62 meV per atom below the crystal.", "The magnetic order is undecided, since the lowest states are too close to rank with confidence."]}, "run_times": {"this_property": ["r²SCAN single point (12 atoms, 242 k-points, spin-polarised): 36 s on 4 vCPUs (Intel Xeon).", "NumPy and SciPy, dipolar sum over the spin density: 8 s on 4 vCPUs (Intel Xeon).", "r²SCAN single point with force-theorem magnetic anisotropy, continued from the converged state, 2 runs (12 atoms, 242 k-points, spin-polarised): 2.2 min and 6.5 min (1,936-point k-mesh for the non-self-consistent bands) on 4 vCPUs (Intel Xeon).", "Together these used 38 vCPU-minutes."]}}